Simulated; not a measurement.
{"formula": "Tl2Ni3PdSe6", "space_group": "P-3m1", "property": "effective masses", "method": {"name": "r²SCAN without spin–orbit coupling or phonons, as the bare bands' conductivity masses, averaged over each edge's carriers at 300 K", "program": "The DFT code and BoltzTraP2 26.3.1", "known_error": "Our tests don't cover masses that fail their checks, or that are from a gap under 0.1 eV."}, "notes": ["Carrier masses, by BoltzTraP2 on the DFT code's bands in r²SCAN without spin–orbit coupling, whose gap is 0.09 eV. They are averaged over the carriers in all of a band edge's valleys at 300 K, with one relaxation time. Below, k is in the reciprocal axes of the conventional cell. The figures in these notes are only a guide, and aren't given as values.", "The remaining notes are on the crystal's structure and ground state.", "The ground state's two gaps alone don't show whether spin–orbit coupling has inverted the bands."], "caution": "Some of these results are doubtful; see the notes after them.", "values": {"electron_mass_mₑ": null, "hole_mass_mₑ": null}, "structure": {"cell": {"a": 7.21, "c": 5.921}, "sites": [["Tl", "2d", "1/3", "2/3", 0.3414], ["Ni", "3e", 0.5, 0, 0], ["Pd", "1a", 0, 0, 0], ["Se", "6i", 0.1772, 0.8228, 0.8002]], "relaxed_in": "r²SCAN", "starting_structure": "a calculated one from the Open Quantum Materials Database"}, "ground_state": {"method": "r²SCAN", "program": "dft", "energy_above_hull_meV_per_atom": 18, "magnetic_order": "none"}, "notes_on_the_results": {"notes": ["Electrons, whose edge lies at H: 0.36 mₑ in the ab plane and 1.09 along c, with a harmonic mean of 0.46. Their density-of-states mass, with all bands and valleys, is 0.80 mₑ. At the edge's own wavevector, the next band lies 0.90 eV higher. Among the states within 0.1 eV of the edge, that vertical distance falls to about 0.58 eV.", "Holes, whose edge lies at a point near k = (0, 0, 0.33): 1.26 mₑ in the ab plane and 0.28 along c, with a harmonic mean of 0.58. Their density-of-states mass, with all bands and valleys, is 2.00 mₑ. At the edge's own wavevector, the next band lies 0.99 eV lower. Among the states within 0.1 eV of the edge, that vertical distance falls to about 0.51 eV.", "With a gap under 0.1 eV the masses are unsure, since a slight error in the levels could close it, or change a light mass greatly.", "The remaining notes are on the crystal's structure and ground state.", "Without spin–orbit coupling, a narrow gap in r²SCAN of a compound of Sb, Te, Hg or Tl can be too wide as well as too narrow."]}, "run_times": {"this_property": ["r²SCAN single point with band energies, 2 runs (12 atoms, 150 k-points): 13 s (bands at 1 k-point) and 26 s (bands at 31 k-points) on 4 vCPUs (Intel Xeon).", "r²SCAN single point with band energies, 5 runs (12 atoms, 150 k-points): from 19 s (bands at 207 k-points) to 34 s (bands at 320 k-points) on 16 vCPUs (Intel Xeon), summing to 2.2 min.", "BoltzTraP2, band interpolation and Boltzmann transport (12 atoms, 4 bands, 722 irreducible k-points): 19 s on 4 vCPUs (AMD EPYC).", "Together these used 40 vCPU-minutes."]}}